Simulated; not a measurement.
{"formula": "CsCuUTe4", "space_group": "P2_1/m", "property": "relaxed structure and formation energy", "method": {"name": "r²SCAN+rVV10", "program": "dft", "known_error": "On compounds of Pa to Cm in our tests, with or without rVV10, it missed over 50 measured formation enthalpies by 0.07 to 0.08 eV per atom and 147 volumes by 2.2% on average. Its competing phases and elements may have used any of our builds. Put on one zero, their energies agreed within 0.13 meV per atom in nine of ten, but about one magnetic run in fifty ended in another state."}, "notes": ["A learned potential took the relaxation's first steps, and DFT finished it. No distortion of lower symmetry was looked for, except any that an order of spins or orbitals brings, so the crystal may be unstable against one.", "The values with spin–orbit coupling rest on a further run, with no atom moved and the spins started along c. All the others leave it out. With Pa to Cm we haven't tested the coupling's effect on the formation energy against measurement, and it can differ much between functionals and between programs.", "The hull is built from a list of measured and predicted phases of these elements, in the same method. Most of those were relaxed by a learned potential and then loosely by DFT, which in a few left the potential's cell as it was.", "In our tests the cohesive energies of 22 transition metals missed by 0.4 eV per atom on average, and a compound carries its elements' errors in proportion.", "In our tests the cohesive energies of Th to Cm missed by up to 1 eV per atom.", "The states at the Fermi level are averaged over about 0.1 eV.", "A label such as Te1 counts that element's sites, in the structure's order.", "The formation energy is relative to bcc Cs, fcc Cu, α-U and trigonal Te.", "Our list of phases has no other structure of this formula, so none was compared.", "A partly filled 5f shell has several states in r²SCAN, and a calculation can end in one that is up to 0.1 eV per atom above the lowest, with another gap and another ranking of the magnetic orders. In our tests, r²SCAN's volumes for metals with moments on uranium ran from 4% too small to 7% too large.", "The moments on uranium are the spins alone, without the orbital moment, which opposes the spin and is usually as large or larger. The real moments on uranium, and their order, may be quite different, and in many such metals they vanish.", "Uranium has no stable isotope, so this crystal is radioactive.", "r²SCAN+rVV10 can give a metal moments that are too large, or that the real one lacks, and can choose the wrong order."], "caution": "Some of these results are doubtful; see the notes after them.", "values": {"formation_energy_eV_per_atom": -0.786, "energy_above_hull_meV_per_atom": 48, "cohesive_energy_eV_per_atom": 3.78, "band_gap_eV": 0.0, "states_at_fermi_level_per_eV_per_atom": 0.16, "unenhanced_sommerfeld_coefficient_mJ_per_K2_per_mol_of_atoms": 0.37, "density_g_per_cm3": 6.73, "volume_Å3_per_atom": 33.32, "magnetic_order": "antiferromagnetic", "kind_of_order_is_decided_in_this_method": true, "net_moment_μB_per_formula_unit": 0.0, "formation_energy_with_spin_orbit_eV_per_atom": -0.789, "band_gap_with_spin_orbit_eV": 0.0, "states_at_fermi_level_with_spin_orbit_per_eV_per_atom": 0.18, "dimensions_of_bonding": 3, "is_polar": false, "nearest_neighbours_Å": {"Cu–Te": 2.53, "U–Te": 2.96, "Cs–Te": 3.65}, "neighbours": {"Cs": "8 Te at 3.65 to 3.95 Å", "Cu": "4 Te (2 at 2.53 and 2 at 2.61 Å) and 1 U at 3.24 Å [CuTe₄, with angles of 75, 104, 120 and 123°]", "U": "8 Te at 2.96 to 3.31 Å and 1 Cu at 3.24 Å", "Te1": "1 Cu at 2.53 Å, 1 U at 2.96 Å and 3 Cs (2 at 3.65 and 1 at 3.83 Å)", "Te2": "1 Cu at 2.53 Å, 3 U (1 at 3.05 and 2 at 3.31 Å) and 1 Cs at 3.95 Å", "Te3": "1 Cu at 2.61 Å, 2 Te at 3.05 and 3.19 Å, 2 U at 3.20 and 3.25 Å and 2 Cs at 3.86 and 3.88 Å"}, "lowest_mixture_of_other_formulas": [{"formula": "CsCuUTe3", "space_group": "Cmcm", "share_of_atoms": 0.857, "formation_energy_eV_per_atom": -0.972, "structure_is_from": "the Materials Project"}, {"formula": "Te", "share_of_atoms": 0.143}], "energy_above_that_mixture_meV_per_atom": 48}, "structure": {"cell": {"a": 7.524, "b": 6.235, "c": 10.415, "beta": 107.28}, "sites": [["Cs", "2e", 0.211, 0.25, 0.0455], ["Cu", "2e", 0.727, 0.25, 0.6617], ["U", "2e", 0.276, 0.25, 0.558], ["Te", "2e", 0.5457, 0.25, 0.8307], ["Te", "2e", 0.5708, 0.25, 0.4101], ["Te", "4f", 0.011, 0.5058, 0.695]], "relaxed_in": "r²SCAN+rVV10", "before_relaxation": {"source": "a calculated one from the Alexandria database", "space_group": "P2_1/m", "cell": {"a": 7.527, "b": 6.297, "c": 10.666, "beta": 106.45}, "sites": [["Cs", "2e", 0.2229, 0.25, 0.048], ["Cu", "2e", 0.7219, 0.25, 0.6561], ["U", "2e", 0.2701, 0.25, 0.553], ["Te", "2e", 0.5314, 0.25, 0.8186], ["Te", "2e", 0.57, 0.25, 0.4107], ["Te", "4f", 0.0087, 0.5048, 0.6885]]}}, "notes_on_the_results": {"notes": ["Through its 4 Te, Cu shares edges with 4 U. Through its 8 Te, U shares edges with 4 Cu and 4 U, and corners with 2 U. That count leaves out Cs.", "In its magnetic order, a distortion strains the crystal by up to 0.9% and shifts atoms by up to 0.08 Å, which is averaged out in the structure that is given. Before that averaging, U has 8 Te at 2.96 to 3.34 Å.", "It has no gap, as the valence and conduction bands overlap, by at least 0.62 eV. DFT can miss strong correlation in the 5f bands of uranium, so the real states at the Fermi level may be quite different.", "With spin–orbit coupling it has no gap, as the valence and conduction bands overlap by at least 0.47 eV. Without it there is none, as they overlap by at least 0.62 eV. The two overlaps come from different k-points, so a change in them needn't all be the coupling's."]}, "run_times": {"relaxation_and_ground_state": ["The learned potential PET-OMat, first guess at the structure, which DFT may not use (14 atoms): 12 s on 4 vCPUs (AMD EPYC).", "r²SCAN+rVV10 single point (14 atoms, 24 k-points, spin-polarised): 3.4 min on 4 vCPUs (Intel Xeon).", "r²SCAN+rVV10 single point, 8 runs (spin-polarised): from 48 s (14 atoms, 72 k-points, light settings) to 3.4 min (28 atoms, 36 k-points, light settings) on 16 vCPUs (Intel Xeon), summing to 15 min.", "r²SCAN+rVV10 relaxation, 4 runs (spin-polarised): from 7.7 min (14 atoms, 80 k-points, 8 steps) to 1.9 h (28 atoms, 48 k-points, 17 steps) on 16 vCPUs (Intel Xeon), summing to 3.7 h.", "r²SCAN+rVV10 relaxation (28 atoms, 100 k-points, spin-polarised, 10 steps): 3.9 h on 32 vCPUs (Intel Xeon).", "r²SCAN+rVV10 single point, 11 runs: from 7 s (14 atoms, 72 k-points, light settings) to 4.2 min (28 atoms, 100 k-points, spin-polarised) on 16 vCPUs (Intel Xeon), summing to 16 min.", "r²SCAN+rVV10 relaxation, with its SCF unconverged (28 atoms, 100 k-points, spin-polarised): 43 min on 16 vCPUs (Intel Xeon).", "r²SCAN+rVV10 single point with band energies, 3 runs (28 atoms, 100 k-points, spin-polarised): from 3.9 min (bands at 45 k-points) to 6.0 min (bands at 179 k-points) on 16 vCPUs (Intel Xeon), summing to 14 min.", "r²SCAN+rVV10 single point with density of states (28 atoms, 3×3×3 k-mesh, 6×6×6 k-mesh for the density of states, spin-polarised): 2.2 min on 16 vCPUs (Intel Xeon).", "r²SCAN+rVV10+SOC single point with density of states (28 atoms, 3×3×3 k-mesh, 6×6×6 k-mesh for the density of states): 10 min on 16 vCPUs (Intel Xeon).", "r²SCAN+rVV10+SOC single point with band energies (28 atoms, 3×3×3 k-mesh, bands at 15 k-points): 10 min on 16 vCPUs (Intel Xeon).", "Together these used 216 vCPU-hours."]}}